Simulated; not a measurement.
{"formula": "BaCr4S7", "space_group": "P2_1/c", "property": "orbital make-up of the electronic states", "method": {"name": "r²SCAN, with Löwdin's projections of the states", "program": "our DFT code", "known_error": "In our tests on 61 crystals, our DFT code and VASP agreed within 0.05 eV on a centre and 1 point on a share nine times in ten, but another choice of orbitals often changes a share by 10 to 60% of itself, and typically moves a centre by 0.1 eV, or by 0.3 for an early metal's d and 0.7 for a metal's p."}, "notes": ["Our DFT code projects the states on free atoms' orbitals, made orthogonal by Löwdin's method, and our own script averages over energy, so counts and shares are approximate.", "A shell's centre is the mean energy of the middle 80% of its filled states, over all its element's atoms, and its marks are the means around their 10% and 90% points. Its count includes its share of the bonds, so a formally empty shell has one too.", "Energies are from the valence-band top, and states are counted down to −17 eV. A shell may have gaps between its marks, so its centre is a mean and needn't be a level. Weight in a distant band can pull a mark far out, and the centre too.", "The shares of the highest filled and the lowest empty state are means over any states that are degenerate with them. Those within 0.3 eV can differ, since a flatter band nearby can outweigh that state.", "The rest of the states lies in shells that aren't named, such as most elements' outer s, or in no orbital, as between the atoms. Most metals' empty p shells aren't projected on, so their neighbours' counts and shares take in part of that weight.", "The empty d shell of Ba is projected on for the shares, and not for the counts.", "The d shell of Ba is wide enough to take in part of the neighbours' states, so its weight in the filled states can be too high.", "These states are calculated without spin–orbit coupling, which would split Ba 5p.", "The remaining notes are on the crystal's structure and ground state.", "r²SCAN can choose the wrong magnetic order, or give one to a crystal that really has none."], "caution": "The crystal's structure or ground state is in some doubt; see the notes after the results.", "structure": {"cell": {"a": 6.79, "b": 22.885, "c": 5.943, "beta": 89.97}, "sites": [["Ba", "4e", 0.1281, 0.1721, 0.1068], ["Cr", "4e", 0.1279, 0.5005, 0.2317], ["Cr", "4e", 0.3688, 0.7494, 0.1184], ["Cr", "4e", 0.3706, 0.6274, 0.7412], ["Cr", "4e", 0.3751, 0.0076, 0.2558], ["S", "4e", 0.1196, 0.062, 0.4168], ["S", "4e", 0.1279, 0.5555, 0.5866], ["S", "4e", 0.1365, 0.7005, 0.865], ["S", "4e", 0.3725, 0.5605, 0.0606], ["S", "4e", 0.3684, 0.6695, 0.3787], ["S", "4e", 0.3792, 0.0596, 0.9047], ["S", "4e", 0.3987, 0.2009, 0.6353]], "relaxed_in": "r²SCAN", "starting_structure": "a calculated one from the Materials Project"}, "values": {"filled_shells": {"Ba 5p": {"electrons_per_atom": 6.0, "centre_eV": -12.92, "lower_mark_eV": -13.6, "upper_mark_eV": -12.1}, "Cr 3d": {"electrons_per_atom": 4.7, "centre_eV": -2.21, "lower_mark_eV": -5.5, "upper_mark_eV": -0.6}, "S 3p": {"electrons_per_atom": 4.8, "centre_eV": -2.91, "lower_mark_eV": -4.9, "upper_mark_eV": -0.8}}, "shares_within_0.3_eV_of_the_valence_band_top_percent": {"S 3p": 64, "Cr 3d": 32, "Ba 5d": 1, "the rest": 3}, "shares_within_0.3_eV_of_the_conduction_band_bottom_percent": {"Cr 3d": 66, "S 3p": 24, "Ba 5d": 2, "the rest": 9}, "shares_of_the_highest_filled_state_percent": {"S 3p": 88, "Cr 3d": 10, "Ba 5d": 1, "the rest": 2}, "shares_of_the_lowest_empty_state_percent": {"Cr 3d": 71, "S 3p": 20, "the rest": 8}}, "ground_state": {"method": "r²SCAN", "program": "our DFT code", "energy_above_hull_meV_per_atom": 8, "magnetic_order": "antiferromagnetic"}, "notes_on_the_results": {"notes": ["The highest energy at which Ba 5p holds most of the states is −13.03 eV, with no empty range between that and the next filled states.", "The remaining notes are on the crystal's structure and ground state.", "Without a U, the gap in r²SCAN of a compound with moments on an open d shell can be several times too narrow."]}, "run_times": {"this_property": ["Our DFT code, r²SCAN single point with density of states, 2 runs (96 atoms, 45 k-points, 120-point k-mesh for the density of states, spin-polarised): 11 to 13 min each on 32 vCPUs (AMD EPYC).", "Of these, the runs added for the analysis of the shells (methods run: r²SCAN) used 6.9 vCPU-hours.", "Of these, the runs added for the analysis of the band edges (methods run: r²SCAN) used 6.0 vCPU-hours.", "A calculation may also rest on runs that weren't added for it."]}}